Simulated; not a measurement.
{"material": "amorphous SiO₂/largely crystalline HfO₂ with an oxide layer of 50% Gd and 50% La", "family": "dipole layers between amorphous silica and largely crystalline hafnia", "design": {"dopant": "La", "codopant": "Gd", "share": 50}, "added_cations_1e14_per_cm2": {"Gd": 3.63, "La": 3.63}, "method": "Learned potentials made this structure. NEP89 quenched the two films, and PET-MAD relaxed them, and then, with every mass set to 25 u, melted the middle of the stack at 5000 K, held it at 3200 K for 4.5 ps, cooled it to 1400 K in 9 ps and then to 100 K, and relaxed it. r²SCAN in VASP at 420 eV (PAW, Γ point, dipole correction) then relaxed it for up to 12 steps, towards 0.12 eV/Å. Atoms tagged 0 stayed where the potentials put them, and those tagged 2 moved as one body. A threshold shift is the vacuum step of a blank, which is the same stack with a layer of HfO₂, less this stack's. The learned potential is poor for open 4f shells, so it melted Y in place of Gd, and only the DFT relaxation tells the two apart. There Gd is trivalent, with its 4f electrons held in the core, so their levels are left out of the gap. Our DFT code has no PAW file of Eu, Gd or Yb with 4f in the core, so VASP calculated these cells. The undoped ones are our DFT code's.", "check_against_measurements": "This method missed its check: for six elements, differences between mean shifts were 0.32 V off, where 0.25 was allowed and predicting no change gives 0.44. That supports a large change's direction, and not its size. The other quantities are unchecked. Measured with Gd alone, in other stacks: about −0.35 V from a cap of unknown dose, though +0.11 V without the gate's silicon overlayer (Caraveo-Frescas et al., Applied Physics Letters, 2012).", "limits": "There is no silicon channel, gate metal or fixed charge, and the layer was put at the interface by hand. The potentials have no explicit long-range electrostatics. PET-MAD's energies favour large dipoles more than r²SCAN's do, so it probably exaggerates differences between layers. The slab's free faces can set its gap. The melt's height is fixed by an assumed volume for each oxide, which the added thickness mostly repeats.", "note": "This is one small glass. Its step scatters from glass to glass by 0.6 to 1.2 V, depending on the layer, so only the mean of many is a prediction. A state's shares are of its weight inside VASP's PAW spheres, and another division would give other shares.", "zero_of_the_shifts": "The blank only adds HfO₂ to HfO₂, which should shift nothing, yet its vacuum step lies 0.26 ± 0.05 V from that of the stack with no layer, for an unknown cause. So the zero of these shifts is unsure by about that much, and those from the blank were mostly more negative than the measured ones.", "threshold_shift_of_all_cells_V": {"mean": -0.617, "standard_error": 0.077, "cells": 128, "mean_from_the_stack_with_no_layer": -0.352}, "r2SCAN": {"vacuum_step_hafnia_less_silica_eV": -0.756, "slab_gap_eV": 4.395, "highest_filled_state_shares": {"O": 0.94, "Si": 0.0, "Hf": 0.03, "Gd": 0.02, "La": 0.01}, "lowest_empty_state_shares": {"O": 0.14, "Si": 0.0, "Hf": 0.85, "Gd": 0.0, "La": 0.0}, "threshold_shift_V": -0.744, "largest_force_left_eV_per_angstrom": 0.895, "dopants": {"Gd": {"effective_coordination_number": 6.2, "oxygen_bond_angstrom": 2.303, "share_of_its_oxygens_on_Si": 0.39, "share_of_its_oxygens_on_Hf": 0.65}, "La": {"effective_coordination_number": 5.97, "oxygen_bond_angstrom": 2.45, "share_of_its_oxygens_on_Si": 0.32, "share_of_its_oxygens_on_Hf": 0.68}}, "Si_O_Si_bridges": 43, "oxygens_on_one_Si": 10, "O_O_bonds": 0}, "structure_from_the_learned_potentials": {"cell_angstrom": [10.5, 10.5, 29.0], "elements": "O Si O O O O Si O O O Si O O O Si O O Si O Si O Si O O O Si O Si Si O Si Si O O O O Si O O O O O Si O O O O O Si Si Si Si O O O O O O O O Si O O Si Si Si O O Si O Si O O Hf O Hf Hf Hf Hf O Hf O Hf Hf O O Hf O Hf O Hf O Hf O O Hf O O O Hf O Hf O O O O O O O O O O Hf O O O O O O O O O O O Hf Hf Hf O Hf O O Hf O O O O Hf O Hf O Hf O O O O O O O Gd O O La Gd Gd O La O O Gd O La O O La", "tags": "01010000100110100100010101110100001000111101111011010101101111101001001111221122122112121211222211111221222112212122211112221221111212111222212111111111111111111111", "positions_angstrom": [[2.121, 7.28, 5.433], [6.545, 8.302, 10.14], [10.264, 1.556, 8.168], [3.671, 8.398, 13.878], [2.691, 8.242, 7.923], [8.355, 8.876, 6.988], [4.831, 10.38, 6.317], [0.05, 10.174, 6.208], [6.806, 0.918, 12.839], [6.27, 8.581, 8.556], [0.687, 0.964, 6.945], [2.117, 9.254, 11.518], [1.558, 2.64, 10.013], [10.127, 7.461, 5.804], [1.341, 7.828, 11.559], [0.096, 8.623, 8.22], [5.405, 4.219, 6.583], [4.958, 5.988, 10.309], [1.073, 3.748, 7.773], [0.381, 2.865, 8.928], [3.674, 9.359, 5.739], [8.976, 3.145, 11.048], [3.021, 3.514, 5.91], [0.514, 9.67, 13.952], [0.8, 4.905, 5.449], [7.283, 1.536, 14.339], [4.105, 4.193, 16.336], [4.409, 9.845, 14.097], [0.868, 6.426, 6.017], [3.497, 5.484, 10.76], [1.425, 3.586, 6.198], [3.498, 0.993, 8.54], [4.831, 1.484, 5.843], [4.603, 10.494, 7.909], [6.941, 9.742, 10.781], [6.742, 6.724, 6.826], [9.913, 8.779, 6.758], [4.023, 2.496, 8.142], [3.384, 0.652, 10.128], [2.017, 3.987, 12.32], [9.122, 10.212, 12.206], [8.384, 4.539, 11.544], [6.857, 8.356, 7.07], [5.962, 5.275, 11.347], [1.938, 6.654, 12.506], [9.636, 3.571, 9.633], [10.273, 4.539, 14.908], [1.055, 6.288, 7.636], [2.911, 5.367, 12.264], [7.442, 5.853, 11.72], [1.317, 7.613, 8.526], [9.747, 8.998, 13.182], [0.813, 2.128, 5.795], [10.317, 7.948, 12.079], [2.126, 0.716, 7.687], [4.182, 0.083, 12.63], [1.906, 1.306, 12.237], [6.137, 9.443, 6.074], [8.146, 1.764, 10.853], [1.37, 7.244, 10.066], [2.949, 0.14, 11.611], [10.3, 2.705, 11.983], [3.827, 5.267, 13.551], [5.452, 5.758, 7.196], [7.704, 0.381, 11.657], [3.242, 7.932, 6.405], [4.287, 6.706, 6.59], [5.108, 7.61, 10.576], [4.372, 2.923, 6.599], [5.309, 5.519, 8.803], [1.394, 2.71, 11.6], [7.489, 6.297, 13.248], [7.489, 4.568, 15.649], [7.406, 6.459, 18.214], [2.233, 3.993, 21.546], [3.984, 5.407, 22.032], [3.976, 6.005, 17.842], [9.258, 3.845, 19.474], [3.983, 0.154, 22.045], [5.738, 6.519, 21.751], [5.846, 9.091, 19.43], [9.232, 3.989, 21.55], [0.483, 5.404, 22.032], [2.054, 9.06, 19.441], [2.232, 2.363, 17.726], [2.233, 1.267, 21.749], [9.218, 9.032, 19.391], [3.982, 9.28, 23.517], [7.517, 1.257, 18.266], [7.479, 4.031, 23.504], [5.636, 3.663, 19.517], [7.516, 7.901, 19.66], [9.234, 2.738, 23.133], [2.232, 9.241, 21.562], [3.98, 4.035, 23.502], [0.484, 0.152, 22.045], [8.998, 10.312, 17.771], [9.176, 7.625, 17.8], [7.459, 2.65, 19.75], [0.46, 6.43, 18.182], [2.492, 7.42, 18.376], [7.485, 5.405, 22.035], [0.483, 6.839, 23.562], [7.485, 10.431, 19.925], [3.984, 1.596, 23.562], [5.73, 3.994, 21.548], [5.731, 9.242, 21.562], [0.393, 5.196, 19.875], [7.576, 5.206, 19.895], [0.484, 1.594, 23.563], [0.486, 4.033, 23.502], [7.103, 7.149, 16.224], [2.234, 7.986, 23.141], [3.97, 5.123, 19.798], [7.489, 6.838, 23.565], [9.233, 1.262, 21.754], [5.735, 1.267, 21.751], [0.377, 7.867, 19.642], [3.973, 2.544, 19.674], [1.923, 9.985, 17.636], [0.438, 10.366, 19.868], [9.235, 6.517, 21.747], [9.232, 9.238, 21.56], [3.983, 6.84, 23.561], [5.928, 3.464, 16.146], [7.482, 0.152, 22.047], [5.734, 2.742, 23.132], [3.599, 6.744, 16.008], [2.242, 3.6, 19.383], [7.517, 1.862, 16.198], [5.916, 4.962, 17.904], [2.234, 2.743, 23.131], [3.966, 9.959, 19.695], [2.232, 6.519, 21.746], [0.194, 1.961, 15.778], [9.249, 5.076, 17.715], [9.122, 3.285, 15.958], [7.484, 1.593, 23.567], [9.235, 7.985, 23.141], [0.484, 9.28, 23.517], [5.735, 7.988, 23.142], [5.373, 7.42, 18.437], [7.479, 9.279, 23.518], [6.183, 10.137, 17.709], [8.382, 0.274, 14.639], [5.765, 2.21, 14.618], [8.886, 8.272, 14.312], [0.664, 6.734, 16.116], [0.434, 1.191, 17.949], [2.029, 4.994, 17.822], [3.566, 0.043, 15.299], [3.908, 0.922, 17.492], [8.947, 6.265, 15.121], [10.268, 1.237, 13.854], [0.469, 2.666, 19.656], [5.376, 6.885, 14.424], [9.142, 2.514, 17.907], [7.625, 7.14, 10.646], [7.65, 9.317, 16.008], [5.888, 9.382, 14.598], [2.07, 4.712, 15.403], [8.494, 2.635, 14.014], [5.772, 2.351, 17.862], [2.049, 8.566, 15.617]]}, "structure_after_r2SCAN": {"cell_angstrom": [10.5, 10.5, 29.0], "elements": "O Si O O O O Si O O O Si O O O Si O O Si O Si O Si O O O Si O Si Si O Si Si O O O O Si O O O O O Si O O O O O Si Si Si Si O O O O O O O O Si O O Si Si Si O O Si O Si O O Hf O Hf Hf Hf Hf O Hf O Hf Hf O O Hf O Hf O Hf O Hf O O Hf O O O Hf O Hf O O O O O O O O O O Hf O O O O O O O O O O O Hf Hf Hf O Hf O O Hf O O O O Hf O Hf O Hf O O O O O O O Gd O O La Gd Gd O La O O Gd O La O O La", "tags": "01010000100110100100010101110100001000111101111011010101101111101001001111221122122112121211222211111221222112212122211112221221111212111222212111111111111111111111", "positions_angstrom": [[2.121, 7.28, 5.433], [6.535, 8.329, 10.141], [10.264, 1.556, 8.168], [3.38, 8.668, 14.129], [2.691, 8.242, 7.923], [8.355, 8.876, 6.988], [4.831, 10.38, 6.317], [0.05, 10.174, 6.208], [6.646, 1.048, 12.614], [6.27, 8.581, 8.556], [0.687, 0.964, 6.945], [2.05, 9.284, 11.539], [1.539, 2.728, 10.046], [10.127, 7.461, 5.804], [1.26, 7.865, 11.597], [0.096, 8.623, 8.22], [5.405, 4.219, 6.583], [4.944, 5.992, 10.316], [1.073, 3.748, 7.773], [0.381, 2.865, 8.928], [3.674, 9.359, 5.739], [8.976, 3.289, 11.028], [3.021, 3.514, 5.91], [0.304, 9.833, 14.066], [0.8, 4.905, 5.449], [7.033, 1.732, 14.05], [3.594, 3.676, 16.017], [4.108, 10.141, 14.228], [0.868, 6.426, 6.017], [3.492, 5.516, 10.826], [1.425, 3.586, 6.198], [3.498, 0.993, 8.54], [4.831, 1.484, 5.843], [4.603, 10.494, 7.909], [6.949, 9.806, 10.694], [6.742, 6.724, 6.826], [9.913, 8.779, 6.758], [4.023, 2.496, 8.142], [3.326, 0.669, 10.127], [2.078, 4.003, 12.411], [9.042, 10.347, 12.221], [8.398, 4.68, 11.545], [6.857, 8.356, 7.07], [5.97, 5.259, 11.308], [1.87, 6.675, 12.509], [9.649, 3.64, 9.601], [9.923, 4.899, 15.181], [1.055, 6.288, 7.636], [2.915, 5.424, 12.351], [7.374, 5.926, 11.783], [1.317, 7.613, 8.526], [9.599, 9.119, 13.227], [0.813, 2.128, 5.795], [10.259, 8.052, 12.186], [2.126, 0.716, 7.687], [4.018, 0.198, 12.682], [1.759, 1.333, 12.215], [6.137, 9.443, 6.074], [8.19, 1.876, 10.803], [1.293, 7.297, 10.085], [2.831, 0.197, 11.611], [10.274, 2.892, 12.015], [3.842, 5.463, 13.638], [5.452, 5.758, 7.196], [7.673, 0.483, 11.541], [3.242, 7.932, 6.405], [4.287, 6.706, 6.59], [5.098, 7.626, 10.576], [4.372, 2.923, 6.599], [5.309, 5.519, 8.803], [1.372, 2.799, 11.636], [7.276, 6.423, 13.29], [7.071, 4.87, 15.663], [6.883, 7.074, 18.342], [1.698, 4.615, 21.644], [3.448, 6.029, 22.13], [3.492, 6.738, 18.134], [8.725, 4.461, 19.552], [3.448, 0.776, 22.143], [5.202, 7.141, 21.849], [5.342, 9.778, 19.543], [8.697, 4.612, 21.648], [-0.052, 6.027, 22.13], [1.569, 9.749, 19.54], [1.616, 3.127, 17.77], [1.698, 1.889, 21.847], [8.704, 9.66, 19.512], [3.447, 9.903, 23.615], [7.027, 1.865, 18.342], [6.944, 4.654, 23.602], [5.161, 4.287, 19.554], [7.005, 8.543, 19.757], [8.699, 3.361, 23.232], [1.697, 9.863, 21.66], [3.444, 4.657, 23.6], [-0.051, 0.775, 22.143], [8.524, 10.954, 17.928], [8.633, 8.341, 17.877], [6.981, 3.28, 19.806], [-0.083, 7.053, 18.303], [2.053, 8.165, 18.404], [6.95, 6.027, 22.133], [-0.052, 7.461, 23.66], [6.966, 11.078, 20.037], [3.449, 2.218, 23.66], [5.195, 4.617, 21.646], [5.196, 9.864, 21.66], [-0.105, 5.821, 19.988], [6.953, 5.808, 19.988], [-0.051, 2.217, 23.662], [-0.049, 4.656, 23.6], [6.678, 7.575, 16.334], [1.698, 8.608, 23.239], [3.472, 5.773, 19.974], [6.954, 7.461, 23.663], [8.698, 1.884, 21.852], [5.2, 1.89, 21.849], [-0.103, 8.515, 19.696], [3.454, 3.221, 19.643], [1.468, 10.649, 17.739], [-0.066, 10.989, 19.994], [8.699, 7.139, 21.845], [8.696, 9.861, 21.658], [3.448, 7.462, 23.659], [5.533, 3.63, 15.92], [6.947, 0.775, 22.145], [5.198, 3.365, 23.23], [3.275, 6.865, 16.176], [1.697, 4.252, 19.511], [7.05, 2.17, 16.225], [5.262, 5.581, 17.936], [1.699, 3.366, 23.229], [3.454, 10.624, 19.823], [1.697, 7.141, 21.844], [-0.205, 2.276, 15.82], [8.662, 5.868, 17.977], [8.674, 3.524, 15.812], [6.948, 2.216, 23.665], [8.7, 8.607, 23.239], [-0.052, 9.902, 23.615], [5.2, 8.61, 23.241], [4.884, 8.11, 18.543], [6.944, 9.901, 23.616], [5.698, 10.754, 17.821], [8.097, 0.577, 14.623], [5.594, 2.455, 14.337], [8.578, 8.546, 14.302], [0.193, 7.264, 16.292], [-0.087, 1.787, 18.09], [1.61, 5.68, 18.029], [3.242, 0.428, 15.353], [3.385, 1.667, 17.472], [8.591, 6.648, 15.355], [10.108, 1.412, 13.899], [-0.084, 3.313, 19.76], [5.152, 7.18, 14.564], [8.63, 3.21, 17.873], [7.603, 7.202, 10.698], [7.284, 9.804, 16.188], [5.606, 9.741, 14.698], [1.767, 4.874, 15.727], [8.246, 2.864, 13.89], [5.369, 2.976, 17.887], [1.763, 8.938, 15.841]]}, "run_times": ["melt and quench of 2 cells with the learned potential PET-MAD, 64 runs (164 atoms): 2,233 to 5,214 s each on 4 vCPUs (AMD EPYC, Intel Xeon).", "r²SCAN relaxation in VASP, 128 runs (164 atoms): 1,324 to 6,794 s each on 16 vCPUs (AMD EPYC, Intel Xeon).", "HSE06 single point in VASP, 4 runs (164 atoms): 1,535 to 2,508 s each on 16 vCPUs (AMD EPYC)."]}